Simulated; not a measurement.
{"formula": "Fe5SiB2", "space_group": "I4/mcm", "property": "phonon spectrum", "method": {"name": "harmonic phonons by finite displacements in r²SCAN", "program": "The DFT code for the forces and phonopy 4.13 for the interpolation, with our own scripts for the force constants and sums", "known_error": "In our tests on crystals that r²SCAN makes magnetic metals, the highest optical frequency at Γ, without any longitudinal shift, was typically 4% from the measured one and at worst 19% (12 crystals), but it gave a stable ferromagnet (hcp Co) a large imaginary mode in two programs."}, "notes": ["The force constants are from frozen waves at 4 distinct wavevectors, on a superlattice that is at least 11 Å across.", "The electrons are smeared by 0.15 eV, which weakens any anomaly that comes from the Fermi surface.", "The sums over the modes are given whether or not the crystal survives to each temperature, and leave out anharmonicity, thermal expansion, the electrons' part and the spins' part.", "The k-points can move a metal's low modes far: in our tests a denser mesh raised one by half in one metal, and made a large imaginary one real in another.", "An instability that the Fermi surface causes between the calculated wavevectors could be missed, as could a weak one to a uniform strain.", "The Debye temperature is that of a Debye spectrum with the same mean frequency, and can lie far from the usual one, which rests on the sound waves.", "The dispersion's lines are in the reciprocal axes of the conventional cell, and run from Γ up to the wave that doubles the primitive cell. A point with * is interpolated, which is least sure for the lowest branches, and can make a real mode imaginary.", "Wavevectors q are in the reciprocal axes of the conventional cell.", "The remaining notes are on the crystal's structure and ground state.", "r²SCAN can give a metal moments that are too large, or that the real one lacks, and can choose the wrong order."], "values": {"has_imaginary_modes": false, "highest_frequency_cm-1": 639, "optical_frequencies_at_gamma_cm-1": [162, 162, 162, 162, 186, 189, 193, 197, 202, 202, 204, 210, 212, 236, 239, 239, 240, 243, 244, 244, 259, 259, 275, 282, 282, 286, 306, 385, 402, 409, 409, 425, 425, 475, 475, 495, 511, 511, 532, 554, 555, 577, 577, 627, 627], "frequencies_at_zone_boundary_cm-1": {"q = (1/2, 0, 1/2)": [112, 112, 133, 133, 170, 170, 171, 171, 185, 185, 195, 195, 205, 205, 219, 219, 226, 226, 239, 239, 244, 244, 254, 254, 267, 267, 287, 287, 297, 297, 394, 394, 414, 414, 416, 416, 473, 473, 495, 495, 519, 519, 563, 563, 566, 566, 637, 637], "q = (0, 0, 1)": [124, 124, 149, 149, 150, 165, 165, 180, 182, 182, 189, 191, 209, 209, 210, 226, 227, 230, 236, 240, 240, 240, 241, 260, 265, 266, 266, 281, 306, 306, 387, 407, 407, 409, 423, 423, 469, 479, 479, 503, 503, 529, 547, 553, 570, 570, 634, 634], "q = (1/2, 1/2, 0)": [131, 141, 142, 147, 152, 160, 173, 174, 181, 187, 194, 197, 198, 204, 207, 209, 210, 226, 245, 252, 254, 256, 256, 256, 267, 274, 284, 290, 294, 302, 392, 396, 400, 405, 422, 422, 464, 465, 504, 507, 511, 514, 556, 560, 568, 575, 634, 638]}, "dispersion_cm-1": {"(ζ, 0, 0)": {"ζ = 0": [0, 0, 0, 162, 162, 162, 162, 186, 189, 193, 197, 202, 202, 205, 210, 212, 236, 239, 239, 240, 243, 244, 244, 259, 259, 275, 282, 282, 286, 305, 385, 402, 409, 409, 425, 425, 475, 475, 495, 511, 511, 532, 554, 555, 577, 577, 627, 627], "ζ = 1/2*": [112, 120, 121, 147, 163, 168, 173, 178, 182, 186, 193, 194, 197, 207, 215, 217, 218, 238, 239, 240, 242, 249, 252, 257, 259, 277, 284, 287, 289, 304, 391, 395, 414, 415, 415, 417, 473, 474, 492, 499, 517, 521, 563, 563, 565, 567, 636, 637], "ζ = 1": [124, 124, 149, 149, 150, 165, 165, 180, 182, 182, 189, 191, 209, 209, 210, 226, 227, 230, 236, 240, 240, 240, 241, 260, 265, 266, 266, 281, 306, 306, 387, 407, 407, 409, 423, 423, 469, 479, 479, 503, 503, 529, 547, 553, 570, 570, 634, 634]}, "(ζ, ζ, 0)": {"ζ = 0": [0, 0, 0, 162, 162, 162, 162, 186, 189, 193, 197, 202, 202, 205, 210, 212, 236, 239, 239, 240, 243, 244, 244, 259, 259, 275, 282, 282, 286, 305, 385, 402, 409, 409, 425, 425, 475, 475, 495, 511, 511, 532, 554, 555, 577, 577, 627, 627], "ζ = 1/4*": [84, 92, 141, 142, 155, 164, 169, 174, 189, 189, 194, 196, 197, 203, 211, 213, 221, 230, 242, 247, 249, 250, 251, 252, 264, 267, 287, 287, 291, 308, 390, 396, 408, 413, 417, 424, 471, 471, 497, 508, 512, 524, 558, 563, 565, 576, 633, 633], "ζ = 1/2": [131, 141, 142, 147, 152, 160, 173, 174, 181, 187, 194, 197, 198, 204, 207, 209, 210, 226, 245, 252, 254, 256, 256, 256, 267, 274, 284, 290, 294, 302, 392, 396, 400, 405, 422, 422, 464, 465, 504, 507, 511, 514, 556, 560, 568, 575, 634, 638]}, "(0, 0, ζ)": {"ζ = 0": [0, 0, 0, 162, 162, 162, 162, 186, 189, 193, 197, 202, 202, 205, 210, 212, 236, 239, 239, 240, 243, 244, 244, 259, 259, 275, 282, 282, 286, 305, 385, 402, 409, 409, 425, 425, 475, 475, 495, 511, 511, 532, 554, 555, 577, 577, 627, 627], "ζ = 1/2*": [73, 73, 103, 157, 157, 165, 165, 183, 189, 192, 195, 201, 201, 209, 218, 218, 219, 228, 233, 238, 241, 241, 253, 263, 263, 272, 272, 294, 296, 296, 386, 406, 408, 408, 424, 424, 477, 477, 482, 507, 507, 530, 551, 554, 574, 574, 630, 631], "ζ = 1": [124, 124, 149, 149, 150, 165, 165, 180, 182, 182, 189, 191, 209, 209, 210, 226, 227, 230, 236, 240, 240, 240, 241, 260, 265, 266, 266, 281, 306, 306, 387, 407, 407, 409, 423, 423, 469, 479, 479, 503, 503, 529, 547, 553, 570, 570, 634, 634]}}, "density_of_states": {"bin_width_cm-1": 40, "percent_of_modes": [0, 1, 2, 6, 16, 15, 15, 8, 0, 4, 9, 4, 7, 4, 6, 4]}, "mean_frequency_cm-1": 320, "mean_frequency_by_element_cm-1": {"Fe": 230, "Si": 360, "B": 524}, "debye_temperature_of_the_mean_frequency_K": 613, "widest_gap_cm-1": 77, "branch_groups": [{"branches": 30, "range_cm-1": [0, 308], "kinetic_energy_percent": {"Fe": 93}}, {"branches": 6, "range_cm-1": [385, 425], "kinetic_energy_percent": {"Si": 77, "Fe": 22}}, {"branches": 6, "range_cm-1": [464, 532], "kinetic_energy_percent": {"B": 93}}, {"branches": 4, "range_cm-1": [547, 577], "kinetic_energy_percent": {"B": 94}}, {"branches": 2, "range_cm-1": [627, 639], "kinetic_energy_percent": {"B": 97}}], "zero_point_energy_meV_per_atom": 59.4, "vibrational_free_energy_meV_per_atom": {"50 K": 59, "100 K": 58, "200 K": 50, "298 K": 34, "600 K": -55, "1000 K": -228}, "vibrational_entropy_J_per_K_mol_atoms": {"50 K": 0.6, "100 K": 3.8, "200 K": 12.4, "298 K": 19.7, "600 K": 35.2, "1000 K": 47.5}, "isochoric_heat_capacity_J_per_K_mol_atoms": {"50 K": 1.9, "100 K": 8.1, "200 K": 16.4, "298 K": 20.1, "600 K": 23.5, "1000 K": 24.4}, "isochoric_specific_heat_at_298_K_J_per_g_K": 0.49, "mean_on_site_force_constant_N_per_m": {"Fe": 194, "Si": 229, "B": 180}, "rms_displacement_along_one_axis_at_298_K_Å": {"Fe": 0.062, "Si": 0.061, "B": 0.068}, "rms_displacement_along_one_axis_at_0_K_Å": {"Fe": 0.038, "Si": 0.044, "B": 0.057}, "rms_displacement_by_axis_at_298_K_Å": {"Fe": {"c": 0.063, "perpendicular to c": 0.061}, "Si": {"c": 0.06, "perpendicular to c": 0.062}, "B": {"c": 0.072, "perpendicular to c": 0.066}}}, "structure": {"cell": {"a": 5.549, "c": 10.262}, "sites": [["Fe", "4c", 0, 0, 0], ["Fe", "16l", 0.1683, 0.6683, 0.1381], ["Si", "4a", 0, 0, 0.25], ["B", "8h", 0.3825, 0.8825, 0]], "relaxed_in": "r²SCAN", "starting_structure": "a calculated one from the Materials Project"}, "ground_state": {"method": "r²SCAN", "program": "dft", "energy_above_hull_meV_per_atom": 0, "magnetic_order": "ferromagnetic"}, "notes_on_the_results": {"notes": ["The zone's boundary is listed only where a wave doubles the cell. The softest mode there has 90% of its kinetic energy on Fe. Fe moves furthest.", "The forces are those of its calculated ferromagnetic order at 0 K."]}, "run_times": {"this_property": ["r²SCAN single point (16 atoms, 256 k-points, spin-polarised): 51 s on 4 vCPUs (AMD EPYC).", "r²SCAN single point, 35 runs (spin-polarised): from 79 s (16 atoms, 256 k-points) to 7.7 min (32 atoms, 128 k-points) on 16 vCPUs, summing to 2.4 h.", "phonopy, phonon spectrum and thermal properties from given force constants (16 atoms): 3 s on 4 vCPUs (Intel Xeon).", "phonopy, phonon density of states from given force constants (16 atoms): 2 s on 4 vCPUs (Intel Xeon).", "phonopy, phonon dispersion from given force constants (16 atoms): 2 s on 4 vCPUs (Intel Xeon).", "Together these used 38 vCPU-hours."]}}